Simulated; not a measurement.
{"formula": "ScSbSe3", "space_group": "R3m", "property": "doping limits", "method": {"name": "r²SCAN+rVV10 supercells of the charged native defects, at one k-point, corrected for their size, and set against HSE06's band edges", "program": "VASP 6.6.1, with our DFT code for the band edges and the permittivity, and pydefect 0.10.1 for the correction", "known_error": "Where two crystals' limits differed by 0.75 eV or more, the one with the lower value had reached the higher measured carrier density in 26 of 26 p-type pairs, mostly against three oxides, and 36 of 47 n-type ones, and in wide gaps the limits can be too hopeful by 0.7 eV or more."}, "notes": ["The limits are from vacancies of Sc, Sb and Se; interstitial Sc, Sb and Se; the antisites Se on Sc, Se on Sb, Sc on Se, Sb on Sc and Sb on Se. Net charges are in brackets, with any spin. With its electrons paired, each is taken at its usual charges, or, if it has none, at growing charges of both signs, up to one that is too great for it, and beyond 4 only as far as its ions' full charges lead. Unpaired electrons are tried where one of those states has a level for them. A listed state needn't be the defect's stable one anywhere in the gap, and at a high charge may include carriers that the host traps beside it. The supercell has 50 atoms, and its images lie 10.4 Å apart. There, at one mean-value k-point, away from Γ, VASP relaxed 78 defect structures with PBEsol, and then, with r²SCAN+rVV10, each defect's best at each charge that it held. A relaxation stops, often at its first step in the second functional, once it is predicted to gain under 4 meV more in the first or 8 meV in the second, and that gain is counted. One that runs out of steps may have up to 50 meV left. The size correction (after Kumagai and Oba) uses a static permittivity of 12 to 53 by axis.", "A limit is the Fermi level at which the first of these native defects costs nothing, and says nothing of whether a dopant dissolves or is shallow.", "The remaining notes are on the crystal's structure and ground state.", "Without spin–orbit coupling, a narrow gap in r²SCAN+rVV10 of a compound of Sb, Te, Hg or Tl can be too wide as well as too narrow.", "With spin–orbit coupling a gap in r²SCAN+rVV10 is usually too narrow, so it needn't be nearer the real one than the gap without."], "structure": {"cell": {"a": 3.935, "c": 28.501}, "sites": [["Sc", "3a", 0, 0, 0], ["Sb", "3a", 0, 0, 0.2031], ["Se", "3a", 0, 0, 0.38], ["Se", "3a", 0, 0, 0.6077], ["Se", "3a", 0, 0, 0.8157]], "relaxed_in": "r²SCAN+rVV10", "starting_structure": "a calculated one, made by putting other elements into a structure from the Materials Project or the Crystallography Open Database and relaxing it with the learned potential PET-OMat"}, "values": {"host_band_gap_eV": 1.24, "p_type_limit_above_valence_band_eV": -0.5, "n_type_limit_below_conduction_band_eV": 0.94, "growth_for_these_limits": "the best for each doping"}, "ground_state": {"method": "r²SCAN+rVV10", "program": "our DFT code", "energy_above_hull_meV_per_atom": 41, "magnetic_order": "none"}, "notes_on_the_results": {"notes": ["Aligned by the mean electrostatic potential, HSE06's valence-band top lies 0.09 eV below r²SCAN+rVV10's, and its conduction-band bottom 0.05 eV above r²SCAN+rVV10's, whose gap is 1.10 eV with the supercell's settings. These values leave out spin–orbit coupling, which narrows the ground state's gap by 0.26 eV. The chemical potentials are bounded by the crystal's competing phases, calculated in our DFT code with r²SCAN+rVV10 at 0 K. Any lower form of its own formula is ignored. These energies put the crystal 41 meV per atom above its competing phases of other formulas, so it is taken as level with them, which narrows the chemical potentials' range or fixes them.", "p-type limit: −0.50 eV, counted from the valence-band top into the gap, and so inside the band. Only with the Fermi level there would interstitial Sc (3+) and Se on Sc (+) cost nothing. This is with chemical potentials, counted from the elements at 0 K, of −4.92 eV for Sc, −0.70 eV for Sb and −0.01 eV for Se, in equilibrium with solid Sb₂Se₃ from the Materials Project and solid Sc₂Se₃ from the Materials Project.", "In that growth, with the Fermi level at the valence-band top, the formation energies, in the order in which the donors would pin it, are 1.51 eV for interstitial Sc (3+), 0.50 eV for Se on Sc (+), 1.98 eV for interstitial Sb (3+), 1.48 eV for the Se vacancy (2+), 2.06 eV for interstitial Sc (2+, spin 1/2), 1.08 eV for Se on Sb (+), 2.43 eV for interstitial Sb (2+, spin 1/2), 3.69 eV for Sc on Se (3+), 6.35 eV for Sc on Se (5+), 5.98 eV for Sc on Se (4+, spin 1/2), 3.76 eV for Sc on Se (2+, spin 1/2) and 3.62 eV for Sc on Se (+). Where a defect costs more at a greater charge, by these energies it never takes that charge with the Fermi level in the gap. For a lower form of Sc on Se (5+) there is only a rough estimate from PBEsol, by which it would pin the Fermi level later. Interstitial Sc (3+) has 6 Se at 2.64 to 2.77 Å and 1 Sc at 3.14 Å.", "n-type limit: 0.94 eV, counted from the conduction-band bottom into the gap. With the Fermi level there, the Sb vacancy (3−) costs nothing. This is with chemical potentials, counted from the elements at 0 K, of −4.22 eV for Sc, 0.00 eV for Sb and −0.48 eV for Se, in equilibrium with elemental Sb, solid Sb₂Se₃ from the Materials Project and solid Sc₂Se₃ from the Materials Project.", "In that growth, with the Fermi level at the conduction-band bottom, the formation energies, in the order in which the acceptors would pin it, are −2.82 eV for the Sb vacancy (3−), −0.86 eV for Sb on Se (−), −2.08 eV for the Se vacancy (3−, spin 1/2), −1.30 eV for the Sc vacancy (3−), −0.64 eV for the Se vacancy (2−), −1.39 eV for Se on Sc (5−), −0.53 eV for Se on Sc (3−), 0.04 eV for Sc on Se (4−, spin 1/2), 0.30 eV for Sc on Se (3−), 0.38 eV for Sc on Se (2−, spin 1/2), 0.42 eV for interstitial Se (2−), 0.78 eV for Se on Sc (−) and 1.11 eV for Sc on Se (−). Around the Sb vacancy (3−), its 6 nearest Se (at first 2.75 to 3.05 Å away) move by under 0.05 Å on average.", "The Se vacancy (+), interstitial Sb (5+), interstitial Sb (4+), Se on Sc (3+), Se on Sc (2+), Sb on Sc (2+) and Sb on Sc (+) are left out, since each doesn't hold that charge here, and takes electrons from the valence band or from distant atoms. Whether a defect holds a charge was tested only in PBEsol or r²SCAN, so a state that is left out might be held with the Fermi level between r²SCAN's band edge and HSE06's. The p-type limit lies beyond r²SCAN's own band edge, so such a state could pin the Fermi level sooner. A hole or an electron in a wide orbital that is made of a band's own states is taken to move with that band's edge from r²SCAN to HSE06. The formation energies above include that change, which is 0.18 eV for Sc on Se (+), 0.18 eV for Sc on Se (3+) and 0.27 eV for Sc on Se (2+, spin 1/2).", "The remaining notes are on the crystal's structure and ground state.", "Another structure of this formula, one from Alexandria in space group P2_1/m, lies 14 meV per atom below the crystal."]}, "run_times": {"this_property": ["Our DFT code, r²SCAN single point, 2 runs (5 atoms): 6 s (100 k-points) and 7 s (392 k-points) on 4 vCPUs (AMD EPYC).", "Our DFT code, r²SCAN single point with band energies, 4 runs (5 atoms, 100 k-points): from 7 s (bands at 60 k-points) to 9 s (bands at 19 k-points) on 4 vCPUs (AMD EPYC), summing to 31 s.", "Our DFT code, HSE06 single point with band energies (5 atoms, 121 k-points, bands at 3 k-points): 56 s on 16 vCPUs (AMD EPYC).", "Our DFT code, r²SCAN single point with band energies (5 atoms, 169 k-points, bands at 4 k-points): 7 s on 4 vCPUs (AMD EPYC).", "Our DFT code, r²SCAN DFPT Γ-point phonons, permittivity and Born charges with their ground state (5 atoms, 242 k-points, further k-points of its own for the field's response): 38 s on 16 vCPUs (AMD EPYC).", "pydefect, finite-size charge corrections, 105 runs: 2 to 5 s each on 4 vCPUs, summing to 4.1 min.", "Its runs, timed or not, include those on the perfect crystal, and any on an element, but not those behind its hull of competing phases."]}}